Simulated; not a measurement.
{"defect": "interstitial O", "place": "0.1 Å into the Si from interface 1, Si(001) under SiO₂", "stack": "SiO₂ on Si(001) (model 2)", "series": ["interstitial O in a stack of SiO₂ on Si(001) (model 2), by its depth at interface 1, Si(001) under SiO₂"], "model": "The clean cell has 257 atoms and is 12.2 × 12.2 Å in the plane. It repeats 18 Å of Si and 12 Å of amorphous SiO₂, with no vacuum. In the plane the Si has r²SCAN's lattice constant (a = 5.444 Å). The film is one small, fully bonded network of about 2.2 g/cm³, which stands in for the glass. The channel's atoms with one, two and three bonds to O number 5, 4 and 3 at interface 1, and 3, 4 and 5 at interface 2. The cell is one of 48 networks that were annealed by switching bonds under a model of springs, with six H atoms on chosen sorts of site. The learned potential PET-MAD relaxed the lowest, and r²SCAN chose among eight for a low energy, a clean gap, a small field in the channel and a usual density. The cell was aged until 47 anneals and pushes with PET-MAD proposed nothing that r²SCAN put 0.01 eV lower. r²SCAN then relaxed its atoms and its period. A real interface has many local structures, and this is only one.", "method": "Plane-wave PAW DFT in our DFT code, with waves that fade out about a cutoff of 510 eV and end at 561, the one k-point (¼, ¼, ¼) and 0.01 eV of Gaussian smearing. The meta-GGA r²SCAN and the screened hybrid HSE06 each relaxed all the atoms, at a fixed lattice. The learned potential PET-MAD, which knows no charge, relaxed 78 starts near this site and proposed 17 forms. Rough neutral single points, and then the relaxed states' orbitals, suggested which charges could be stable with the Fermi level between about -1.6 and 2.7 eV on HSE06's scale below. No charge past ±4 was tried, nor past ±2 in a cell that differs from the clean one only by an O atom or an added H. r²SCAN relaxed the likeliest forms, and some that were built by rule, with the charge +1, 0, −1 or −2. In each charge that it held, it also relaxed any new form among the lowest two that another learned potential found from those forms and 32 or more distortions. That search had two rounds, whose starts and forms are counted together, repeats included. The second had more and other distortions, and handed up to twice as many forms to r²SCAN. HSE06 relaxed the lowest of them and further starts, with the charge +1 or 0. Each charge's lowest state was then solved again, in every functional, with a free spin and a search for lower electronic states. A charge counts only if it stays at the defect. Its periodic images are removed by this study's own solution of Komsa and Pasquarello's model, with a Gaussian charge and a fitted dipole between layers of calculated permittivity, lined up at the far atoms. As a check, HSE06 relaxed each state again in a cell of twice the area, without that search. A layer's band edges are calculated apart, in the same functional on a k-mesh, and lined up by the potential at its inner atoms. They are the bulk material's, and lack a thin layer's confinement, though a monolayer's are those of the lone sheet. A crystal's have r²SCAN's shift from spin–orbit coupling, which nothing else has, and a glass's lie in the tails of its bands. No energy has vibrations or temperature.", "known_errors": "Against 10 measured levels of dangling bonds at Si and SiC under SiO₂, HSE06 was 0.58 eV off on average (28% of the gap). That failed our check, as it did no better between like cases than predicting no change. On Si its +1/0 levels were on average 0.31 eV too low (28%), and its 0/−1 levels 0.13 eV too high (12%). On SiC those of a C adatom over a second-layer C, which may not be the measured centre, were 2.01 eV too high (62%). Against 46 measured levels of main-group defects in bulk crystals, placed in the middle of such stacks' channels, HSE06 gave a value for 43, and was 0.13 eV off on average (7% of the gap). That missed our marks, but beat predicting no change between like cases. Against 24 measured levels of transition metals placed likewise, HSE06 was 0.18 eV off on average (13% of the gap). That passed our check. Against 9 measured levels in insulators, which are less surely assigned, HSE06 gave a value for 7, and was 0.54 eV off on average (8% of the insulator's calculated gap), mostly too low. That missed our marks, but beat predicting no change between like cases. Against 36 measured valence offsets at insulators, HSE06 was 0.73 eV off on average (36% of their size), mostly too low. That missed our marks, but beat predicting no change between like cases. HSE06's isotropic hyperfine couplings were a median of 22% from 9 measured ones. That missed our marks, but beat predicting no change between like cases. This stack's HSE06 barrier for holes from Si into amorphous SiO₂, as a mean over its interfaces, is 0.73 eV (16%) under the median of 4 laboratories' measurements. This stack's HSE06 barrier for electrons from the valence edge of Si into amorphous SiO₂, as a mean over its interfaces, is 0.51 eV (12%) under the median of 2 laboratories' measurements. A 4×4 k-mesh moved r²SCAN's formation energies of seven defects by up to 0.03 eV (about 1%) in a stack on Si that is 12 Å wide, and a Si vacancy's by 0.18 eV (about 5%) in one of 11 Å. The search for forms had one round unless the method says two, and it can miss a lower one, above all in a glass. After one round, a harder search put some charge over 0.1 eV lower in r²SCAN in 18 of 70 random defects, by 0.55 eV on average (19% of those formation energies) and up to 1.3. After two, a third round did so in 8 of 50 others, by 0.47 eV on average (23% of those formation energies) and up to 1.0. A state with fewer than two unpaired electrons had our DFT code's light search for lower electronic states, and its standard one lowered none of 180 such states. In 139 defects, VASP's r²SCAN levels on the same structures differed by 0.02 eV on average (0.8% of the first layer's HSE06 gap).", "notes": ["None of the other charges that were tried gave HSE06 a deep level in that range. This cell can't show a shallow level."], "conventions": "Edges, levels and orbitals count from each functional's own valence edge of Si, where that layer comes nearest to the defect. A formation energy has the Fermi level there, and exchanges atoms with O₂ molecules. Atoms keep their numbers in the clean stack. The near atoms' places count from the defect's centre, with z across the layers. Each is at its periodic image nearest that, so a bond may cross the cell's edge. An IAO charge is an atom's charge in our DFT code's intrinsic atomic orbitals.", "band_edges_eV": {"HSE06": {"Si": {"valence": 0.0, "conduction": 1.13}, "amorphous SiO₂": {"valence": -3.76, "conduction": 3.71}}, "HISS": {"Si": {"valence": 0.0, "conduction": 1.41}, "amorphous SiO₂": {"valence": -4.24, "conduction": 4.3}}, "TASK": {"Si": {"valence": 0.0, "conduction": 1.0}, "amorphous SiO₂": {"valence": -3.48, "conduction": 5.02}}, "r²SCAN": {"Si": {"valence": 0.0, "conduction": 0.76}, "amorphous SiO₂": {"valence": -3.16, "conduction": 3.2}}, "G₀W₀ from HSE06, in the bulk crystal, on HSE06's scale, with no like correction to the defect's levels": {"known_error": "G₀W₀'s edges aren't shown to be better than the hybrids'. It has no vertex terms or vibrations, its gap of Si is 1.41 eV, or 26% over the 1.12 measured at room temperature, and a start from r²SCAN made seven crystals' gaps 6 to 15% narrower.", "Si": {"valence": -0.55, "conduction": 0.86}}}, "lowest held charges as the Fermi level rises through the gap of Si": {"HSE06": ["0"], "HISS": ["0"], "TASK": ["0"], "r²SCAN": ["0"]}, "charge_states": [{"charge": "0", "formation_energy_eV": {"HSE06": -3.81, "HISS": -4.08, "r²SCAN": -4.0}, "in_HSE06": {"net_spin_moment_mu_B": 0, "atoms": [{"atom": "O258", "bonds_angstrom": {"Si122": 1.609, "Si168": 1.645}, "bond_angles_degrees": [132.8], "iao_charge": -0.92}, {"atom": "Si122", "bonds_angstrom": {"O255": 1.609, "O258": 1.609, "O179": 1.611, "O221": 1.613}, "bond_angles_degrees": [101.0, 109.6, 109.8, 109.8, 110.9, 115.3], "iao_charge": 1.82, "iao_charge_in_the_clean_stack": 1.48}, {"atom": "Si168", "bonds_angstrom": {"O258": 1.645, "Si114": 2.378, "Si127": 2.392, "Si115": 2.436}, "bond_angles_degrees": [97.7, 98.3, 103.9, 113.4, 114.5, 125.8], "iao_charge": 0.48, "iao_charge_in_the_clean_stack": -0.21}], "new_bonds_angstrom": {"Si122–O258": 1.61, "Si168–O258": 1.64}, "broken_bonds_angstrom": {"Si122–Si168": 2.98}, "largest_move_of_a_host_atom_angstrom": {"within 5 Å": 0.46, "beyond": 0.2}, "included_correction_for_periodic_images_eV": 0.0, "near_atoms_angstrom": {"O258": [0.0, 0.0, 0.0], "Si122": [0.39, -1.39, 0.71], "Si168": [0.35, 0.63, -1.48], "O179": [1.14, -0.86, 2.04], "O255": [1.39, -2.23, -0.22], "O221": [-0.95, -2.26, 0.98], "Si9": [1.56, 0.69, 2.35], "O234": [2.42, 1.41, 1.15], "O243": [0.23, 1.59, 2.6], "O254": [-0.8, 2.92, 0.49], "Si127": [-0.63, 2.79, -1.15], "Si114": [-1.28, -0.55, -2.75], "Si1": [-0.87, 2.69, 2.1], "Si131": [-2.37, -2.61, 0.23], "Si128": [-3.12, -1.06, -1.37], "Si115": [2.55, 0.67, -2.53], "O238": [-3.82, 0.31, -0.77]}}, "change of HSE06's formation energy in a cell of twice the area, eV": -0.01, "higher_forms_without_the_electronic_search": {"r²SCAN": [{"eV_higher": 0.14, "net_spin_moment_mu_B": 0, "new_bonds_angstrom": {"Si127–O258": 1.63, "Si168–O258": 1.65}, "broken_bonds_angstrom": {"Si127–Si168": 3.18}}, {"eV_higher": 1.19, "net_spin_moment_mu_B": 0, "new_bonds_angstrom": {"Si9–Si133": 2.53, "Si115–O234": 1.64, "Si122–O258": 1.62, "Si168–O234": 1.66, "Si168–O258": 1.63}, "broken_bonds_angstrom": {"Si9–O234": 3.58, "Si115–Si168": 2.97, "Si122–Si168": 2.87, "Si133–O234": 3.59}}, {"eV_higher": 2.44, "net_spin_moment_mu_B": 0, "new_bonds_angstrom": {"Si127–O258": 1.66, "Si168–O255": 1.7, "Si168–O258": 1.68}, "broken_bonds_angstrom": {"Si122–Si168": 3.84, "Si122–O255": 2.82, "Si127–Si168": 3.2}}]}}], "to_add_to_HSE06's_formation_energies_eV": {"with O from amorphous SiO₂ that is in equilibrium with the element Si": 4.29}, "charges_tried_and_not_held": {"HSE06": {"+1": "a hole lay in the stack's own filled states, wholly or in part"}, "r²SCAN": {"+1": "a hole lay in the stack's own filled states, wholly or in part", "−1": "an electron lay in the stack's own empty states, wholly or in part", "−2": "an electron lay in the stack's own empty states, wholly or in part"}}, "agreement_of_the_functionals": {"formation_energies_of_one_sign": "1 of 1"}, "run_times": ["r²SCAN relaxation in our DFT code, 10 runs (257 to 258 atoms): 65 to 465 s each on 16 vCPUs (AMD EPYC, AMD EPYC 9755, Intel Xeon 6975P-C).", "search of the defect's forms with the learned potential PET-MAD, 2 runs (258 atoms): 320 to 718 s each on 16 vCPUs (AMD EPYC, Intel Xeon).", "r²SCAN single point with a search for lower states in our DFT code, 2 runs (257 to 258 atoms): 113 to 121 s each on 16 vCPUs (AMD EPYC).", "r²SCAN rough single points on the proposed forms in our DFT code, 5 runs (258 atoms): 32 to 282 s each on 16 vCPUs (AMD EPYC, AMD EPYC 9755, Intel Xeon).", "relaxations with a learned potential, and not DFT, 2 runs (258 atoms): 7 to 9 s each on one shared H100.", "HSE06 relaxation in our DFT code (257 atoms): 22 s on one H200.", "HSE06 single point with a search for lower states in our DFT code (257 atoms): 37 s on one H200.", "HSE06 relaxation in our DFT code (258 atoms): 609 s on 16 vCPUs (Intel Xeon).", "HSE06 relaxation in our DFT code, 2 runs (258 to 515 atoms): 25 to 40 s each on one H100.", "HSE06 single point with a search for lower states in our DFT code (258 atoms): 35 s on one H100.", "HISS single point with a search for lower states in our DFT code (258 atoms): 48 s on one H100.", "HISS single point with a search for lower states in our DFT code (257 atoms): 46 s on one H200.", "TASK single point with a search for lower states in our DFT code (258 atoms): 13 s on one H100.", "TASK single point with a search for lower states in our DFT code (257 atoms): 122 s on 16 vCPUs (AMD EPYC).", "r²SCAN relaxation in our DFT code (257 atoms): 14 s on one H100.", "HSE06 relaxation in our DFT code (514 atoms): 777 s on 60 vCPUs (Intel Xeon)."]}